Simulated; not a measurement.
{"material": "amorphous La₀.₆Ga₀.₄O₁.₅ on Si", "family": "amorphous insulators on silicon, germanium and other cubic channels", "design": {"channel": "Si", "host": "La", "guest": "Ga", "share": 0.4, "nitrogen": 0}, "what": "one cell of amorphous La₀.₆Ga₀.₄O₁.₅", "formula": "Ga16La24O60", "method": "Quenched from the melt with the learned potential PET-MAD, which also gave the vibrations, and relaxed with its cell in r²SCAN (our DFT code). The gap with vibrations is from one snapshot, so its difference from the gap at rest is noisy. A gap is at Γ. It passes over one filled level for every 20 anions, and up to as many empty ones that are spread over fewer than ten atoms. The optical permittivity is from r²SCAN in VASP.", "check_against_measurements": {"summary": "This method failed its check, against internal photoemission from one group on 12 channels and photoemission from seven groups on silicon. Between channels, a change in the insulator's conduction edge over the channel's valence edge was 0.68 eV off (root mean square), where 0.5 was allowed and predicting no change gives 0.70. A change of insulator was 0.69 eV off for electrons, against 0.64, and 0.87 for holes, against 0.92. Without silica, both were about twice as far off as predicting no change. Against internal photoemission, the conduction edges of insulators other than silica lay 0.5 eV too low on silicon, on average, and 0.5 eV too high on germanium. Barriers for holes were 0.7 eV too high on average, and Al₂O₃'s and HfO₂'s on silicon 0.9 to 2.3 eV too high. Nine of the alloy channels weren't compared, SiGe among them. The channel's gap, which the barrier for electrons subtracts, is unchecked, as are the density, the permittivity and the bonds.", "properties": {}}, "caveats": ["By our own rule, a cell is partly crystallised if its cations' strongest Bragg peak is over half a perfect crystal's. Glassy ones have 0.15 to 0.4 of it, and some lie between.", "The hybrid's gaps of these glasses can miss those of real films by about 2 eV either way. Silica's is 9.9 eV against a measured 8.9 (Afanas'ev and Stesmans, 2000)."], "quench_ps": 14.1, "partly_crystallised": false, "density_g_cm3": 5.426, "optical_permittivity_zz": 3.667, "gap_ev": {"r2scan": 3.617, "hse06": 4.644, "dielectric_dependent_pbe0": 5.582, "dielectric_dependent_pbe0_with_vibrations": 5.246}, "cations": {"Ga": {"anions_around": 4.125, "median_bond_angstrom": 1.865}, "La": {"anions_around": 6.208, "median_bond_angstrom": 2.466}}, "largest_force_left_ev_angstrom": 0.047, "structure_from_learned_potential": {"lattice_angstrom": [[11.876, 0.0, 0.0], [0.0, 11.876, 0.0], [0.0, 0.0, 11.876]], "sites_fractional": [["La", 0.0252, 0.5068, 0.7917], ["La", 0.8652, 0.4081, 0.0436], ["O", 0.0837, 0.6337, 0.2932], ["Ga", 0.884, 0.3516, 0.4008], ["Ga", 0.7136, 0.153, 0.0232], ["O", 0.0738, 0.052, 0.846], ["La", 0.2803, 0.0357, 0.8527], ["Ga", 0.3693, 0.8674, 0.6428], ["O", 0.6881, 0.4649, 0.9843], ["O", 0.0051, 0.1288, 0.1477], ["La", 0.561, 0.6907, 0.509], ["O", 0.7357, 0.4017, 0.3662], ["La", 0.1734, 0.7112, 0.1289], ["Ga", 0.2977, 0.9485, 0.0935], ["O", 0.8693, 0.5881, 0.6974], ["O", 0.0168, 0.8433, 0.6362], ["O", 0.8644, 0.369, 0.5583], ["La", 0.0175, 0.9784, 0.0148], ["O", 0.4402, 0.415, 0.9858], ["O", 0.3743, 0.7382, 0.5644], ["Ga", 0.0567, 0.19, 0.7768], ["La", 0.5766, 0.0155, 0.6071], ["La", 0.2267, 0.4404, 0.0184], ["O", 0.9928, 0.1417, 0.6427], ["O", 0.858, 0.1977, 0.3705], ["O", 0.8601, 0.5258, 0.203], ["O", 0.1145, 0.9055, 0.1877], ["O", 0.0192, 0.3819, 0.3393], ["La", 0.7397, 0.8805, 0.3742], ["O", 0.1453, 0.6051, 0.9243], ["La", 0.3843, 0.4402, 0.2903], ["O", 0.4498, 0.6068, 0.7672], ["Ga", 0.5552, 0.4997, 0.0513], ["O", 0.7882, 0.0108, 0.2291], ["Ga", 0.0136, 0.5058, 0.2467], ["La", 0.5192, 0.7141, 0.2001], ["La", 0.834, 0.8532, 0.7103], ["La", 0.1725, 0.1678, 0.2303], ["O", 0.341, 0.8156, 0.174], ["Ga", 0.7657, 0.5516, 0.3222], ["O", 0.7255, 0.7552, 0.8652], ["O", 0.1695, 0.8396, 0.4304], ["La", 0.036, 0.7035, 0.4842], ["La", 0.3458, 0.9179, 0.3633], ["Ga", 0.5777, 0.2513, 0.7953], ["La", 0.5383, 0.8247, 0.9238], ["O", 0.2994, 0.3059, 0.1634], ["O", 0.5424, 0.5049, 0.2034], ["O", 0.6169, 0.2114, 0.6481], ["O", 0.0546, 0.4482, 0.1066], ["O", 0.4979, 0.2955, 0.3667], ["O", 0.521, 0.8329, 0.368], ["O", 0.2877, 0.4195, 0.8075], ["O", 0.8697, 0.5875, 0.441], ["O", 0.015, 0.3205, 0.8462], ["O", 0.5579, 0.4037, 0.7688], ["O", 0.9583, 0.8168, 0.8742], ["La", 0.8166, 0.1685, 0.5836], ["Ga", 0.3227, 0.2853, 0.7289], ["O", 0.2086, 0.1841, 0.7217], ["O", 0.8825, 0.5767, 0.9261], ["La", 0.316, 0.5569, 0.6237], ["O", 0.3697, 0.3559, 0.6026], ["O", 0.7938, 0.0241, 0.9931], ["O", 0.5893, 0.1471, 0.1186], ["O", 0.7586, 0.0215, 0.6895], ["La", 0.129, 0.7675, 0.8054], ["La", 0.5528, 0.3759, 0.5408], ["O", 0.2225, 0.0937, 0.0376], ["O", 0.6241, 0.8521, 0.1078], ["O", 0.7935, 0.2387, 0.1346], ["O", 0.4811, 0.8966, 0.7469], ["O", 0.4415, 0.5315, 0.4625], ["O", 0.3408, 0.0532, 0.2168], ["O", 0.9358, 0.8686, 0.396], ["O", 0.1236, 0.0574, 0.3882], ["O", 0.2965, 0.5617, 0.1521], ["O", 0.4269, 0.2022, 0.8225], ["Ga", 0.8781, 0.1397, 0.2257], ["La", 0.6925, 0.5627, 0.8121], ["O", 0.6918, 0.8328, 0.5619], ["O", 0.6729, 0.0646, 0.4456], ["O", 0.3754, 0.9911, 0.5459], ["O", 0.1295, 0.611, 0.653], ["Ga", 0.7606, 0.9189, 0.1013], ["O", 0.6736, 0.6728, 0.3327], ["Ga", 0.8179, 0.5191, 0.5694], ["Ga", 0.0682, 0.9187, 0.3333], ["La", 0.6462, 0.2041, 0.2998], ["Ga", 0.8579, 0.7281, 0.9564], ["O", 0.2011, 0.8679, 0.9743], ["O", 0.6882, 0.228, 0.8947], ["O", 0.8707, 0.8098, 0.0871], ["O", 0.6657, 0.5371, 0.5967], ["Ga", 0.4356, 0.4719, 0.8404], ["O", 0.2375, 0.9004, 0.7152], ["O", 0.4181, 0.9796, 0.9895], ["La", 0.1228, 0.0044, 0.5806], ["La", 0.417, 0.1818, 0.0578], ["O", 0.5316, 0.6486, 0.0039]]}, "structure_after_r2scan": {"lattice_angstrom": [[12.057, 0.117, -0.086], [0.117, 11.564, -0.282], [-0.086, -0.282, 11.882]], "sites_fractional": [["La", 0.0252, 0.5101, 0.7915], ["La", 0.8855, 0.3895, 0.0403], ["O", 0.0933, 0.6275, 0.2926], ["Ga", 0.8947, 0.3499, 0.4072], ["Ga", 0.6991, 0.1487, 0.0344], ["O", 0.0666, 0.0529, 0.8456], ["La", 0.2687, 0.0549, 0.8539], ["Ga", 0.3735, 0.8744, 0.6376], ["O", 0.7028, 0.4211, 0.973], ["O", 0.0006, 0.1385, 0.1417], ["La", 0.5635, 0.6937, 0.4988], ["O", 0.7499, 0.4056, 0.369], ["La", 0.1723, 0.7076, 0.1249], ["Ga", 0.298, 0.9458, 0.0865], ["O", 0.8722, 0.6003, 0.7004], ["O", 0.0209, 0.8451, 0.6363], ["O", 0.8741, 0.377, 0.5637], ["La", 0.011, 0.9756, 0.0138], ["O", 0.4417, 0.399, 0.9852], ["O", 0.3784, 0.7389, 0.5573], ["Ga", 0.0431, 0.1931, 0.781], ["La", 0.5837, 0.0205, 0.6155], ["La", 0.2349, 0.4265, 0.0191], ["O", 0.9872, 0.1435, 0.6418], ["O", 0.8653, 0.1937, 0.3715], ["O", 0.8756, 0.5174, 0.2047], ["O", 0.1063, 0.905, 0.184], ["O", 0.0293, 0.3784, 0.3514], ["La", 0.7532, 0.8794, 0.3749], ["O", 0.1346, 0.607, 0.935], ["La", 0.3999, 0.446, 0.2851], ["O", 0.4003, 0.6505, 0.7969], ["Ga", 0.5736, 0.4642, 0.042], ["O", 0.791, 0.006, 0.2261], ["Ga", 0.0253, 0.4937, 0.2502], ["La", 0.5249, 0.7123, 0.1862], ["La", 0.8369, 0.8452, 0.7077], ["La", 0.1705, 0.1816, 0.2271], ["O", 0.3428, 0.8102, 0.1619], ["Ga", 0.7777, 0.5533, 0.3187], ["O", 0.7253, 0.749, 0.8617], ["O", 0.1714, 0.8435, 0.4265], ["La", 0.0448, 0.702, 0.4812], ["La", 0.3437, 0.9206, 0.359], ["Ga", 0.5516, 0.2669, 0.8069], ["La", 0.5218, 0.8085, 0.9037], ["O", 0.3105, 0.3076, 0.1715], ["O", 0.5588, 0.4985, 0.1913], ["O", 0.6213, 0.2248, 0.6701], ["O", 0.0709, 0.4175, 0.1173], ["O", 0.5039, 0.2994, 0.3712], ["O", 0.5123, 0.8228, 0.3548], ["O", 0.2869, 0.4406, 0.8147], ["O", 0.8684, 0.6031, 0.4472], ["O", 0.9901, 0.3241, 0.8562], ["O", 0.5364, 0.4253, 0.7757], ["O", 0.9604, 0.8066, 0.8699], ["La", 0.8134, 0.1741, 0.5865], ["Ga", 0.3097, 0.3014, 0.7297], ["O", 0.1902, 0.2054, 0.7297], ["O", 0.8813, 0.5653, 0.9301], ["La", 0.3176, 0.5653, 0.6303], ["O", 0.3573, 0.3598, 0.6008], ["O", 0.7879, 0.0242, 0.9915], ["O", 0.5906, 0.127, 0.1437], ["O", 0.7666, 0.0245, 0.6906], ["La", 0.1373, 0.7721, 0.8032], ["La", 0.5423, 0.3758, 0.5511], ["O", 0.2234, 0.115, 0.0342], ["O", 0.6234, 0.84, 0.0884], ["O", 0.7871, 0.2394, 0.1365], ["O", 0.4958, 0.8891, 0.7336], ["O", 0.4475, 0.5302, 0.4664], ["O", 0.3324, 0.0498, 0.2123], ["O", 0.9435, 0.8791, 0.3997], ["O", 0.1298, 0.0663, 0.3852], ["O", 0.3056, 0.5609, 0.1435], ["O", 0.4083, 0.2045, 0.8062], ["Ga", 0.8778, 0.1376, 0.2226], ["La", 0.704, 0.5485, 0.8187], ["O", 0.6951, 0.8346, 0.555], ["O", 0.6789, 0.0699, 0.4534], ["O", 0.3873, 0.9958, 0.543], ["O", 0.1318, 0.6115, 0.6521], ["Ga", 0.7544, 0.9146, 0.0935], ["O", 0.6819, 0.6768, 0.3211], ["Ga", 0.817, 0.5287, 0.5701], ["Ga", 0.0704, 0.9253, 0.331], ["La", 0.6562, 0.208, 0.3093], ["Ga", 0.8595, 0.724, 0.95], ["O", 0.1959, 0.8741, 0.9748], ["O", 0.5994, 0.1965, 0.9312], ["O", 0.8717, 0.81, 0.0817], ["O", 0.6666, 0.5387, 0.6032], ["Ga", 0.4314, 0.5114, 0.8664], ["O", 0.2438, 0.9076, 0.7113], ["O", 0.4108, 0.9723, 0.9795], ["La", 0.119, 0.0075, 0.5776], ["La", 0.4299, 0.1756, 0.0612], ["O", 0.543, 0.6043, 0.9653]]}, "run_times": ["r²SCAN and HSE06 on the channel's crystal in our DFT code (8 atoms): 26 s on 16 vCPUs (Intel Xeon).", "melt, quench and vibrations of the glass with PET-MAD, 6 runs (100 atoms): 925 to 2,149 s each on 4 vCPUs (AMD EPYC, Intel Xeon).", "r²SCAN relaxation of the glass in our DFT code, 6 runs (100 atoms): 144 to 600 s each on 16 vCPUs (AMD EPYC).", "levels of the glass in our DFT code, once with HSE06 and twice with dielectric-dependent PBE0, 6 runs (100 atoms): 343 to 1,923 s each on 16 vCPUs (AMD EPYC, Intel Xeon).", "melt and quench of the insulator on the channel with PET-MAD, 10 runs (214 atoms): 985 to 3,556 s each on 16 vCPUs (AMD EPYC).", "r²SCAN relaxation of the stack in our DFT code, 10 runs (214 atoms): 149 to 768 s each on 16 vCPUs (AMD EPYC, Intel Xeon)."]}